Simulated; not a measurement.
{"formula": "CaFeAl3", "space_group": "Pm-3m", "property": "magnetocrystalline anisotropy and orbital moments", "method": {"name": "r²SCAN with spin–orbit coupling, by second variation with a local stand-in for r²SCAN's exchange–correlation kernel in the spins' response", "program": "dft", "known_error": "We haven't tested its orbital moments against measurements."}, "notes": ["Orbital moments are means over a site's atoms, within atomic spheres, in second variation, and positive where parallel to the atom's spin.", "The finest k-mesh has 500 points, with 63 empty bands and a smearing of 0.1 eV.", "The remaining notes are on the crystal's structure and ground state.", "r²SCAN puts the magnetic metals Cr, Fe and Co too low in energy beside many of their compounds, so one that has been made can seem unstable, most of all where that element is among its competing phases.", "r²SCAN can give a metal moments that are too large, or that the real one lacks, and can choose the wrong order."], "structure": {"cell": {"a": 4.549}, "sites": [["Ca", "1a", 0, 0, 0], ["Fe", "1b", 0.5, 0.5, 0.5], ["Al", "3c", 0, 0.5, 0.5]], "relaxed_in": "r²SCAN", "starting_structure": "a calculated one from the Alexandria database"}, "values": {"anisotropy_constant_MJ_per_m3": null, "spin_magnetisation_T": 0.12, "orbital_moments_μB": {"spins along a": {"Fe": 0.011}}}, "ground_state": {"method": "r²SCAN", "program": "dft", "energy_above_hull_meV_per_atom": 140, "magnetic_order": "ferromagnetic"}, "notes_on_the_results": {"notes": ["Spin–orbit coupling is added to the collinear state by second variation. In r²SCAN the spin moments within atomic spheres are Ca 0.09, Fe 0.97 μB.", "The crystal and its order are cubic, so to second order in the coupling no direction is favoured. The fourth-order constant that is left isn't calculated. In a metal it is usually some hundredths of a MJ/m³, but can be much more where an atom has a large orbital moment."]}, "run_times": {"this_property": ["r²SCAN single point with force-theorem magnetic anisotropy (5 atoms, 500 k-points, spin-polarised): 25 s on 4 vCPUs (Intel Xeon)."]}}